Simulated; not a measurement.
{"formula": "Cs3Sb2I9", "space_group": "P-3m1", "property": "relaxed structure and ground state", "method": {"name": "r²SCAN", "program": "dft", "spin_orbit_shift_from": {"band gap": "r²SCAN+SOC", "formation energy": "r²SCAN+SOC"}, "in_general": "The crystal is relaxed with density functional theory in a plane-wave PAW code, using r²SCAN, a meta-GGA functional, with spin. DFT starts from a learned potential's guess (PET-MAD or PET-OMat) where that lies near the starting structure, and from the starting structure too where the guess goes far. A few collinear magnetic orders are tried wherever a moment survives, and the relaxation keeps the starting symmetry unless such an order lowers it. All this is at 0 K, for perfectly ordered crystals, without zero-point energy, spin–orbit coupling, a Hubbard U or long-range dispersion forces."}, "values": {"volume_Å3_per_atom": 47.51, "density_g_per_cm3": 4.45, "formation_energy_eV_per_atom": -1.038, "cohesive_energy_eV_per_atom": 2.36, "band_gap_eV": 1.67, "least_direct_gap_eV": 1.68, "formation_energy_with_spin_orbit_eV_per_atom": -1.024, "band_gap_with_spin_orbit_eV": 1.52, "magnetic_order": "none"}, "structure": {"cell": {"a": 8.546, "c": 10.518}, "sites": [["Cs", "1a", 0, 0, 0], ["Cs", "2d", "1/3", "2/3", 0.3271], ["Sb", "2d", "1/3", "2/3", 0.8126], ["I", "3e", 0.5, 0, 0], ["I", "6i", 0.1687, 0.8313, 0.664]], "relaxed_in": "r²SCAN", "starting_structure": "a measured one from the Crystallography Open Database", "before_relaxation": {"space_group": "P-3m1", "cell": {"a": 8.435, "c": 10.39}, "sites": [["Cs", "1a", 0, 0, 0], ["Cs", "2d", "1/3", "2/3", 0.3257], ["Sb", "2d", "1/3", "2/3", 0.8096], ["I", "3e", 0.5, 0, 0], ["I", "6i", 0.1677, 0.8323, 0.6608]]}}, "measured": ["Measured at an unlisted temperature: a = 8.435 Å and c = 10.390 Å (Zhurnal Strukturnoi Khimii 40, 705, 1999; COD 1520793). The relaxed volume is 3.9% larger. In the measured cell, the relaxed fractional coordinates put every atom within 0.04 Å of its measured place."], "notes_on_the_results": {"notes": ["Relaxed Cs₃Sb₂I₉: space group P-3m1, 14 atoms in the primitive cell, 47.51 Å³ per atom, 4.45 g/cm³", "Neighbours: Cs1 has 12 I (6 at 4.27 and 6 at 4.33 Å) [CsI₁₂ cuboctahedron]. Cs2 has 12 I (3 at 4.23, 6 at 4.27 and 3 at 4.30 Å) [CsI₁₂ cuboctahedron]. Sb has 6 I (3 at 2.89 and 3 at 3.16 Å) [SbI₆ octahedron, angles 85 to 94°]. I1 has 2 Sb at 3.16 Å (180° apart) and 4 Cs (2 at 4.23 and 2 at 4.27 Å). I2 has 1 Sb at 2.89 Å and 4 Cs (2 at 4.27, 1 at 4.30 and 1 at 4.33 Å).", "Formation energy: −1.038 eV per atom, from bcc Cs (space group Im-3m), rhombohedral Sb (space group R-3m) and solid I₂ (space group Cmce).", "Magnetism: no moments survive from a start with parallel spins.", "Band gap (r²SCAN): 1.67 eV, indirect, from a point near k = (0.13, 0, 0) to Γ. At their nearest, the two edges' k-points lie 0.11 Å⁻¹ apart. The least direct gap is 1.68 eV, at Γ. Here k is in the reciprocal axes of the conventional cell.", "Band gap in r²SCAN, with spin–orbit coupling: 1.52 eV, against 1.67 eV without it. With it the gap is direct, or nearly so.", "In r²SCAN the coupling raises the formation energy by 0.014 eV per atom, to −1.024."]}, "run_times": {"this_calculation": ["r²SCAN single point, 2 runs (14 atoms, 18 k-points): 9 s and 12 s (spin-polarised) on 4 vCPUs (AMD EPYC).", "r²SCAN relaxation (14 atoms, 18 k-points, 7 steps): 35 s on 4 vCPUs (Intel Xeon 6975P-C).", "r²SCAN relaxation (14 atoms, 72 k-points, 2 steps): 13 s on 16 vCPUs (Intel Xeon).", "r²SCAN single point with band energies, 2 runs (14 atoms, 18 k-points): 7 s (bands at 23 k-points) and 21 s (bands at 35 k-points) on 16 vCPUs.", "r²SCAN+SOC single point with band energies, 2 runs (14 atoms, 18 k-points): 16 s (bands at 9 k-points) and 30 s (with a search for the band edges over many further k-points) on 16 vCPUs (Intel Xeon).", "Together these used 27 vCPU-minutes."]}}